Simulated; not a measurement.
{"formula": "Tl2NpPuS4", "space_group": "P2/m", "property": "relaxed structure and formation energy", "method": {"name": "r²SCAN+rVV10", "program": "dft", "known_error": "On compounds of Pa to Cm in our tests, with or without rVV10, it missed over 50 measured formation enthalpies by 0.07 to 0.08 eV per atom and 147 volumes by 2.2% on average."}, "notes": ["A learned potential took the relaxation's first steps, and DFT finished it. No distortion of lower symmetry was looked for, except any that an order of spins or orbitals brings, so the crystal may be unstable against one.", "The values with spin–orbit coupling rest on a further run, with no atom moved and the spins started along c. All the others leave it out. With Pa to Cm we haven't tested the coupling's effect on the formation energy against measurement, and it can differ much between functionals and between programs.", "The hull is built from a list of measured and predicted phases of these elements, in the same method. Most of those were relaxed by a learned potential and then loosely by DFT, which in a few left the potential's cell as it was.", "In our tests the cohesive energies of Th to Cm missed by up to 1 eV per atom.", "Without spin–orbit coupling, which lowers free atoms of Tl, Pb, Bi and Po, the cohesive energy is too high.", "The density takes Pu's mass number as 244.", "A label such as Tl1 counts that element's sites, in the structure's order.", "Our list of phases has no other structure of this formula, so none was compared.", "A partly filled 5f shell has several states in r²SCAN, and a calculation can end in one that is up to 0.1 eV per atom above the lowest, with another gap and another ranking of the magnetic orders.", "The moments on neptunium and plutonium are the spins alone, without the orbital moment, which opposes the spin and is usually as large or larger. The real moments on neptunium and plutonium, and their order, may be quite different, or they may vanish. With five 5f electrons plutonium's real moment is about 1 μB at most, and with six it is zero, so a larger spin here doesn't mean a larger real moment.", "Neptunium and plutonium have no stable isotopes, so this crystal is radioactive.", "r²SCAN+rVV10 can choose the wrong magnetic order, or give one to a crystal that really has none."], "caution": "Some of these results are doubtful; see the notes after them.", "values": {"formation_energy_eV_per_atom": -1.508, "energy_above_hull_meV_per_atom": 0, "cohesive_energy_eV_per_atom": 4.71, "band_gap_eV": 0.29, "gap_is_direct": false, "least_direct_gap_eV": 0.45, "density_g_per_cm3": 7.82, "volume_Å3_per_atom": 27.02, "magnetic_order": "antiferromagnetic", "kind_of_order_is_decided_in_this_method": false, "net_moment_μB_per_formula_unit": 0.0, "formation_energy_with_spin_orbit_eV_per_atom": -1.439, "band_gap_with_spin_orbit_eV": 0.25, "dimensions_of_bonding": 3, "is_polar": false, "nearest_neighbours_Å": {"Np–S": 2.8, "Pu–S": 2.8, "Tl–S": 3.23}, "neighbours": {"Tl1": "6 S at 3.24 Å [TlS₆ octahedron, angles 79 to 101°]", "Tl2": "6 S (4 at 3.23 and 2 at 3.24 Å) [TlS₆ octahedron, angles 79 to 101°]", "Np": "6 S (2 at 2.80 and 4 at 2.81 Å) [NpS₆ octahedron, angles 85 to 95°]", "Pu": "6 S (2 at 2.80 and 4 at 2.81 Å) [PuS₆ octahedron, angles 85 to 95°]", "S1": "1 Pu at 2.80 Å, 2 Np at 2.81 Å and 3 Tl (2 at 3.23 and 1 at 3.24 Å)", "S2": "1 Np at 2.80 Å, 2 Pu at 2.81 Å and 3 Tl at 3.24 Å"}, "lowest_mixture_of_other_formulas": [{"formula": "TlPuS2", "space_group": "R-3m", "share_of_atoms": 0.5, "formation_energy_eV_per_atom": -1.515, "structure_is_from": "Alexandria"}, {"formula": "Np2S3", "space_group": "Pnma", "share_of_atoms": 0.25, "formation_energy_eV_per_atom": -2.137, "structure_is_from": "the Materials Project"}, {"formula": "Tl4NpS4", "space_group": "C2/m", "share_of_atoms": 0.225, "formation_energy_eV_per_atom": -0.96, "structure_is_from": "Alexandria"}, {"formula": "Tl", "share_of_atoms": 0.025}], "energy_above_that_mixture_meV_per_atom": 0}, "structure": {"cell": {"a": 7.09, "b": 4.128, "c": 7.763, "beta": 107.96}, "sites": [["Tl", "1a", 0, 0, 0], ["Tl", "1e", 0.5, 0.5, 0], ["Np", "1f", 0, 0.5, 0.5], ["Pu", "1g", 0.5, 0, 0.5], ["S", "2m", 0.2349, 0, 0.7027], ["S", "2n", 0.2656, 0.5, 0.298]], "relaxed_in": "r²SCAN+rVV10", "before_relaxation": {"source": "a calculated one from the Alexandria database", "space_group": "P2/m", "cell": {"a": 7.054, "b": 4.071, "c": 7.831, "beta": 107.45}, "sites": [["Tl", "1a", 0, 0, 0], ["Tl", "1e", 0.5, 0.5, 0], ["Np", "1f", 0, 0.5, 0.5], ["Pu", "1g", 0.5, 0, 0.5], ["S", "2m", 0.2275, 0, 0.6932], ["S", "2n", 0.265, 0.5, 0.3065]]}}, "notes_on_the_results": {"notes": ["Through its 6 S, Tl1 shares edges with 6 Tl, 4 Np and 2 Pu, and corners with 6 Pu. Through its 6 S, Tl2 shares edges with 6 Tl, 2 Np and 4 Pu, and corners with 6 Np. Through its 6 S, Np shares edges with 6 Tl, 2 Np and 4 Pu, and corners with 6 Tl. Through its 6 S, Pu shares edges with 6 Tl, 4 Np and 2 Pu, and corners with 6 Tl.", "The formation energy is relative to hcp Tl, α-Np, distorted δ-Pu (not its usual form, antiferromagnetic in r²SCAN+rVV10, unlike the real metal) and orthorhombic S₈.", "The magnetic order is undecided, since the lowest states are too close to rank with confidence.", "Its gap is called direct or indirect in the zone of the magnetic cell, which is twice as large as the crystal's primitive cell and folds its bands. r²SCAN puts the filled 5f levels of neptunium and plutonium too high and the empty ones too low, so the real gap may be much wider than r²SCAN's.", "Spin–orbit coupling changes the gap by at most a third, and on average narrows the direct gaps by under a third of the least one, so the bands are taken not to be inverted by it.", "A run with spin–orbit coupling can settle in several states, so it was started both afresh and from the saved density of a run without the coupling. The start from the density gives the values with the coupling, since it ended 79 meV per Np or Pu atom below the fresh start, which had a gap of 0.12 eV. These starts can't rule out a still lower state. Each run that read the density was on the DFT code, and its time includes a repeat of the run that saved it."]}, "run_times": {"relaxation_and_ground_state": ["The learned potential PET-OMat, first guess at the structure, which DFT may not use (8 atoms): 10 s on 4 vCPUs (AMD EPYC).", "r²SCAN+rVV10 single point, 5 runs (8 atoms, spin-polarised): from 78 s (48 k-points) to 6.0 min (96 k-points, light settings) on 4 vCPUs (Intel Xeon), summing to 18 min.", "r²SCAN+rVV10 single point, 8 runs (spin-polarised): from 51 s (16 atoms, 50 k-points, light settings) to 3.7 min (8 atoms, 256 k-points) on 16 vCPUs, summing to 17 min.", "r²SCAN+rVV10 relaxation, 3 runs (8 atoms, spin-polarised): from 4.2 min (180 k-points, 2 steps) to 4.8 min (200 k-points, 2 steps) on 16 vCPUs, summing to 14 min.", "r²SCAN+rVV10 relaxation, 2 runs (16 atoms, 100 k-points, spin-polarised): 9.0 min (2 steps) and 11 min (4 steps) on 32 vCPUs (Intel Xeon).", "r²SCAN+rVV10 relaxation, with its SCF unconverged (16 atoms, 100 k-points, spin-polarised): 3.6 min on 16 vCPUs (Intel Xeon).", "r²SCAN+rVV10 single point with band energies, 4 runs (16 atoms, spin-polarised): from 2.8 min (30 k-points, bands at 11 k-points) to 8.3 min (100 k-points, bands at 10 k-points) on 16 vCPUs, summing to 21 min.", "r²SCAN+rVV10+SOC single point with band energies, 2 runs (16 atoms, 30 k-points): 5.3 min (bands at 11 k-points) and 38 min (with a search for the band edges over many further k-points) on 16 vCPUs.", "r²SCAN+rVV10+SOC single point with band energies, 2 runs (16 atoms, 30 k-points): 73 min (bands at 11 k-points) and 2.6 h (with a search for the band edges over many further k-points) on 4 vCPUs (Intel Xeon).", "Together these used 53 vCPU-hours."]}}